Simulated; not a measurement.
{"formula": "LaAu3Sb2", "space_group": "P-1", "property": "Mössbauer parameters", "of": {"nucleus": "197Au"}, "method": {"name": "r²SCAN", "program": "dft", "known_error": "Those of linear gold(I) were 11 to 38% too small, and those of square-planar gold(III) up to 1.9 mm/s off, most of all where the measured one is near zero."}, "notes": ["Spin–orbit coupling is left out, which can move the gradients at and beside Au and Sb. In our tests it moved some heavy elements' by next to nothing, and Bi's in Bi₂Se₃ by over half.", "The line was fitted to shifts from −1.47 to +2.45 mm/s, so one outside that range may be further off."], "caution": "The crystal's structure or ground state is in some doubt; see the notes after the results.", "values": {"sites": {"Au1": {"isomer_shift_mm_per_s": null, "quadrupole_splitting_mm_per_s": -2.16, "Vzz_1e21_V_per_m2": -19.2, "asymmetry": 0.61, "Vzz_axis": "at 29° to its shortest bond (to Sb)"}, "Au2": {"isomer_shift_mm_per_s": null, "quadrupole_splitting_mm_per_s": -1.78, "Vzz_1e21_V_per_m2": -15.8, "asymmetry": 0.61, "Vzz_axis": "towards a neighbouring Sb"}, "Au3": {"isomer_shift_mm_per_s": null, "quadrupole_splitting_mm_per_s": 1.41, "Vzz_1e21_V_per_m2": 13.2, "asymmetry": 0.27, "Vzz_axis": "at 88° to its shortest bond (to Sb)"}}}, "structure": {"cell": {"a": 5.074, "b": 7.016, "c": 8.863, "alpha": 68.95, "beta": 76.62, "gamma": 91.4}, "sites": [["La", "2i", 0.1561, 0.1693, 0.2276], ["Au", "2i", 0.1054, 0.319, 0.5685], ["Au", "2i", 0.3095, 0.1012, 0.8505], ["Au", "2i", 0.3155, 0.526, 0.8281], ["Sb", "2i", 0.2271, 0.7054, 0.079], ["Sb", "2i", 0.3767, 0.7842, 0.4924]], "relaxed_in": "r²SCAN", "starting_structure": "a calculated one from the Alexandria database"}, "ground_state": {"method": "r²SCAN", "program": "dft", "energy_above_hull_meV_per_atom": 84, "magnetic_order": "none"}, "notes_on_the_results": {"notes": ["The parameters are for atoms at rest. Velocities are for the γ ray of 77.3 keV. The splitting has the sign of eQVzz, for the ground level's tabulated quadrupole moment Q of +547 mb (Stone, IAEA, INDC(NDS)-0833, 2021). A site's number counts its element's sites in the structure's order.", "At Au1 the isomer shift comes out as +2.63 mm/s.", "At Au2 the isomer shift comes out as +1.98 mm/s.", "At Au3 the isomer shift comes out as +2.87 mm/s.", "By Löwdin's projections in the DFT code, Au1's d orbitals hold 9.69 electrons, and dxy + dx²−y² − (dxz + dyz)/2 − dz² is +0.05, with z along the axis of Vzz; Au2's d orbitals hold 9.69 electrons, and dxy + dx²−y² − (dxz + dyz)/2 − dz² is 0.00, with z along the axis of Vzz; Au3's d orbitals hold 9.67 electrons, and dxy + dx²−y² − (dxz + dyz)/2 − dz² is +0.03, with z along the axis of Vzz. These counts move charge from anions to cations, so they compare only between sites with like neighbours, and to about 0.03 electron. A positive imbalance makes Vzz more positive, but uneven p orbitals, which aren't counted, often outweigh it.", "The isomer shift is against a source in Pt, from the density at the nucleus by a straight line that is fitted to the measured shifts of 12 sites. It misses those by nearly a fifth of their range, so the shift isn't given as a value.", "The remaining notes are on the crystal's structure and ground state.", "The crystal's relaxation moved far from the starting structure."]}, "run_times": {"this_property": ["r²SCAN single point with electric field gradients (12 atoms, 728 k-points): 84 s on 16 vCPUs (Intel Xeon).", "r²SCAN single point with electric field gradients on a coarser k-mesh as a check (12 atoms, 360 k-points): 60 s on 16 vCPUs (Intel Xeon).", "r²SCAN single point (12 atoms, 360 k-points): 77 s on 16 vCPUs (Intel Xeon).", "Together these used 59 vCPU-minutes."]}}